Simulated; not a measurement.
{"formula": "MgCuAgGa", "space_group": "F-43m", "property": "Bader charges", "method": {"name": "r²SCAN, with Bader's analysis of the density", "program": "our DFT code", "known_error": "In our tests on over 100 crystals, our DFT code's and VASP's mean charges of an element differed by 0.01 e in the median, and by about 0.3 e at most, in perchlorates, where our DFT code's match a calculation with all the electrons."}, "notes": ["A Bader charge is not an oxidation state: in a salt it's usually smaller, and in an alloy it also counts how the atoms share the space.", "Our own script averages the atoms' charges, and gives any maximum of the density on a bond between two like atoms of a non-metal or metalloid to those atoms.", "Electrons between the atoms, as in an electride, count as an atom's unless the density has a maximum there."], "structure": {"cell": {"a": 6.272}, "sites": [["Mg", "4a", 0, 0, 0], ["Cu", "4c", 0.25, 0.25, 0.25], ["Ag", "4d", 0.75, 0.75, 0.75], ["Ga", "4b", 0.5, 0.5, 0.5]], "relaxed_in": "r²SCAN", "starting_structure": "a calculated one from the Open Quantum Materials Database"}, "values": {"mean_charges_e": {"Mg": 1.6, "Cu": -0.58, "Ag": -0.85, "Ga": -0.18}, "mean_basin_volumes_Å3": {"Mg": 5.6, "Cu": 17.4, "Ag": 21.4, "Ga": 17.3}}, "ground_state": {"method": "r²SCAN", "program": "our DFT code", "energy_above_hull_meV_per_atom": 89, "magnetic_order": "none"}, "run_times": {"this_property": ["Our DFT code, r²SCAN single point with Bader charges (4 atoms, 15×15×15 k-mesh): 16 s on 4 vCPUs (AMD EPYC)."]}}